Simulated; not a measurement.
{"material": "amorphous Si₅₄Zr₂₅Al₂₁ oxynitride with 51% N", "nominal_atomic_percent": {"Al": 8.37, "N": 30.68, "O": 29.48, "Si": 21.51, "Zr": 9.96}, "how_its_cells_were_made": "The learned potential PET-MAD-S 1.6 cooled 6 melts of about 98 atoms (starting temperature 3700 to 4200 K) at 81 to 93 K/ps, with its pressure corrected to DFT's, to 45% of their starting temperature, and then to 300 K in a few ps. VASP, in r²SCAN+rVV10 without spin, then relaxed each glass's atoms and volume at 0 K. Springs kept the hot anions from pairing. So fast a quench leaves more disorder than a real glass has, and the composition may really crystallise or unmix.", "cell": "Number 1 of 6. One cell's values scatter about the glass's.", "atoms_in_the_cell": {"Al": 8, "N": 30, "O": 29, "Si": 21, "Zr": 10}, "structure": {"method": "A learned potential's quench, last relaxed in r²SCAN+rVV10 by our DFT code.", "cubic_cell_side_angstrom": 10.452, "positions_angstrom": {"Al": [[9.37, 5.44, 0.98], [4.01, 3.82, 7.1], [4.46, 6.5, 6.39], [2.04, 8.56, 6.54], [3.82, 4.54, 1.33], [4.39, 1.46, 5.08], [5.23, 10.07, 0.23], [6.42, 6.07, 0.92]], "N": [[7.4, 0.55, 4.28], [10.05, 1.6, 0.82], [6.21, 2.16, 9.31], [5.83, 6.67, 4.96], [6.07, 10.32, 1.87], [8.63, 1.9, 8.9], [10.37, 5.0, 7.23], [9.92, 0.09, 3.05], [1.87, 9.15, 4.7], [7.63, 0.89, 6.9], [6.65, 9.76, 9.08], [8.65, 6.83, 5.52], [0.61, 0.55, 8.82], [0.16, 8.21, 6.95], [10.06, 4.03, 2.24], [7.8, 5.59, 2.15], [2.31, 7.62, 2.05], [4.39, 6.13, 0.51], [3.88, 0.71, 10.12], [7.03, 8.86, 6.28], [8.52, 9.67, 0.97], [7.72, 8.48, 3.5], [5.27, 2.15, 3.58], [0.88, 9.58, 0.81], [6.9, 7.85, 0.58], [2.66, 6.83, 6.88], [7.2, 6.93, 8.19], [4.89, 5.29, 7.88], [0.07, 1.42, 6.23], [0.51, 6.86, 4.27]], "O": [[2.5, 9.91, 7.62], [1.83, 7.73, 9.86], [2.16, 4.08, 1.33], [6.64, 4.89, 9.96], [3.65, 2.64, 8.43], [4.81, 7.96, 7.69], [7.61, 4.2, 7.96], [4.75, 5.08, 2.94], [2.05, 5.14, 9.13], [2.22, 3.61, 6.76], [9.49, 9.45, 5.23], [3.25, 6.89, 4.3], [5.08, 2.76, 6.13], [1.98, 4.48, 3.8], [1.45, 2.05, 3.04], [7.68, 4.03, 5.01], [10.21, 3.98, 4.96], [0.57, 3.08, 9.05], [2.71, 1.32, 5.51], [5.11, 0.06, 5.72], [4.02, 4.89, 5.55], [10.25, 6.96, 1.25], [4.61, 3.26, 0.53], [4.97, 7.69, 2.56], [4.07, 8.71, 0.2], [9.07, 8.65, 8.94], [7.71, 2.19, 2.26], [8.52, 3.67, 0.28], [9.86, 5.54, 9.64]], "Si": [[10.17, 1.77, 9.6], [6.51, 1.2, 2.9], [6.7, 0.03, 5.76], [9.99, 10.43, 1.38], [6.47, 5.42, 8.4], [3.87, 7.54, 1.32], [10.07, 7.84, 5.34], [7.18, 8.95, 1.91], [7.5, 3.32, 9.46], [0.55, 4.69, 8.78], [7.17, 0.98, 8.52], [1.31, 3.61, 2.61], [4.71, 6.56, 3.7], [4.51, 2.23, 9.77], [1.04, 7.9, 0.9], [1.93, 7.74, 3.74], [8.64, 9.93, 3.89], [7.92, 8.85, 10.07], [7.23, 7.67, 5.01], [9.06, 2.77, 1.58], [6.36, 8.4, 7.8]], "Zr": [[3.33, 6.58, 8.91], [2.29, 9.9, 9.71], [9.65, 10.26, 7.34], [8.96, 5.29, 3.82], [1.91, 1.65, 7.37], [9.15, 3.23, 6.39], [1.03, 0.66, 4.39], [5.67, 3.91, 4.53], [9.28, 6.77, 7.81], [1.65, 5.17, 5.6]]}}, "density": {"method": "The volume that VASP's r²SCAN+rVV10 gave after the learned potential's quench.", "known_error": "It was 4% from the measured density (root mean square) in 45 oxide glasses and dense films.", "g_per_cm3": 3.78}, "thermal_conductivity": {"method": "Calculated by the harmonic theory of Allen and Feldman, in r²SCAN+rVV10 without spin, by our plane-wave PAW DFT code. That relaxed the cell's atoms again at its volume, to 0.003 eV/Å, and found its force constants by perturbation theory, at 500 eV and Γ. They were interpolated to 4×4×4 wavevectors, with the long-ranged forces of the Born charges. A mode's diffusivity sums its couplings to the others by the heat flux, and we gave that sum's delta function a Gaussian's standard deviation of 1.6 meV, which is four spacings of the lower half of the modes. The modes have Bose–Einstein statistics, and the structure is frozen at every temperature. Anharmonicity, the long free paths of sound waves, any electrons' heat and a film's interfaces are left out.", "known_error": "It usually reads low, and it failed its check on films. For about 55 bulk oxide glasses at room temperature, it gave a median 0.8 of the measured value, and 0.65 to 1.1 for eight in ten. About a quarter of those were measured as diffusivities, which we multiplied by our own heat capacities. For 19 oxide and nitride films the median was 0.8 too, but that range was 0.5 to 1.6, and it predicted the changes between one laboratory's films no better than assuming none. In–Zn and In–Ga–Zn oxides read 0.45 to 0.75, and no oxide of Hf or Zr could be checked. Other temperatures are nearly unchecked, and the cold values can be much lower still, as Si₃N₄'s was at 100 K.", "at_300_k_w_per_m_k": 1.05, "along_x_y_and_z_at_300_k_w_per_m_k": [1.0, 1.06, 1.08], "by_temperature_w_per_m_k": {"100 K": 0.429, "150 K": 0.654, "200 K": 0.825, "250 K": 0.952, "300 K": 1.05, "400 K": 1.17, "500 K": 1.25, "600 K": 1.29}}, "dielectric_response": {"method": "Perturbation theory in r²SCAN+rVV10 by our DFT code, on a shifted 2×2×2 mesh, with the ions' part from the harmonic modes at Γ. One soft mode can dominate that part in a cell.", "known_error": "These weren't themselves checked against measurements. In 356 oxide cells both constants were a median 2% above those of a method in VASP, whose static constant erred by about 25% against measured oxides. That one was 1.6 to 1.8 times too high for five of nine films with much La or Zr, and only 0.4 to 0.6 of the four highest measured constants, those of Nb₂O₅, SrTa₂O₆, LaLuO₃ and a bismuth borate.", "electronic_dielectric_constant": 4.21, "static_dielectric_constant": 13.0, "mean_born_charges_e": {"Al": 2.95, "N": -2.55, "O": -2.2, "Si": 3.32, "Zr": 4.69}}, "run_times": ["r²SCAN+rVV10 relaxation, perturbation theory with a field and Allen–Feldman sums in our DFT code (98 atoms): 378 s on 16 vCPUs (AMD EPYC)."]}